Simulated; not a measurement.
{"title": "The residual resistivity of Rh (fcc) with B between the sites, 2.9 for each 100 of all its sites", "composition, at.%": {"Rh": 97.2, "B": 2.8}, "the perfect crystal": "Rh (fcc), Fm-3m (225)", "series": ["The residual resistivity of Rh (fcc) with B between the sites", "The residual resistivity of Rh (fcc) with defects, about 3 for each 100 of all the crystal's sites", "The residual resistivity of conductors with B between the sites, about 3 for each 100 of all the crystal's sites"], "method": "The Kubo–Greenwood formula, summed by our own script on the levels and velocities of plane-wave PAW DFT in VASP 6.6.1, in r²SCAN, PBEsol and LDA, all on structures that PBEsol relaxed at 520 eV on 2×2×2 k-points. Each method has one self-consistent run on each cell, on 8 other inequivalent k-points, at 400 eV, with a Gaussian smearing of 0.1 eV and the PBE PAW datasets B and Rh. The runs have no spin, and no moments were tried. A periodic cell conducts perfectly by itself, so each one's conductivity, as a mean over directions, was summed with an added scattering rate η of 0.1 to 0.5 eV (a Lorentzian's half width), and fitted to 1/(ρ + aη) + cη. The result is the cells' mean ρ, and the extrapolation is our own. The atoms are at rest, so it leaves out phonons, as well as grain boundaries, surfaces, spin–orbit coupling and localisation beyond the cell.", "structures found by": "Three supercells of different shapes each had 208 Rh sites. In each, 6 B atoms were put at random, but at least 2.45 Å apart, on images of one place. That place is the lowest that the learned potential PET-MAD found for a lone one, by relaxing it from 3 holes and points between neighbours. Each cell was shaken and relaxed on PET-MAD, and PBEsol then relaxed its atoms and its cell. The disorder is frozen in, and wasn't annealed. We didn't calculate whether the crystal would hold so much, or would hold it in this form, so a real film may instead have other defects, clusters or a second phase.", "our tests": "We compared about 680 of our results with about 3 defects for each 100 sites, in PBEsol, with the dilute limit by another method and program, which they needn't match exactly. In hosts with ample carriers, about 530 defects with no spin gave a median of 0.99 times that limit, with four fifths between 0.78 and 1.22 times, and all between 0.3 and 2.5. Another 70 weak scatterers, whose limit is under 5 µΩ·cm, gave 0.8 to 2.3 times, and 34 that were run with spin 0.2 to 1.9. In semimetals and other hosts with few carriers, 46 gave 0.1 to 3.3 times. That leaves out the cases that we call unresolved and ten whose guests lay in another place, and no larger amount was compared. The functionals share these errors, so their spread is no bound on them.", "lab check": "This method narrowly passed its lab check on crystals. r²SCAN (or PBEsol, for three with moments) was off by a factor of 1.32 on average, where our limit for passing is 1.35, against the measured residual resistivities of 21 crystals with 2 to 26% of vacancies or solutes. It gave 0.6 to 1.3 times the measured value, but 3.5 times for one nitride whose perfect crystal is unstable. It put in the right order all ten pairs that differ only in amount, and whose measured values differ by over 20%. None had interstitials or exchanged atoms, and none was of NiAl, TiN, Ru, Mo, Rh or Ir.", "results": {"r²SCAN": {"the residual resistivity, in µΩ·cm": 4.6, "the same from each cell alone, µΩ·cm": [4.4, 4.5, 4.9], "the same from η of 0.2 to 0.6 eV, µΩ·cm": 5.2, "the same for the perfect crystal, which should give zero, µΩ·cm": 0.3, "states at the Fermi level, per eV and atom": 1.2, "the perfect crystal's states there": 1.1}, "PBEsol": {"the residual resistivity, in µΩ·cm": 4.8, "the same from each cell alone, µΩ·cm": [4.7, 4.8, 5.0], "the same from η of 0.2 to 0.6 eV, µΩ·cm": 5.5, "the same for the perfect crystal, which should give zero, µΩ·cm": 0.3, "states at the Fermi level, per eV and atom": 1.2, "the perfect crystal's states there": 1.2}, "LDA": {"the residual resistivity, in µΩ·cm": 4.8, "the same from each cell alone, µΩ·cm": [4.6, 4.8, 5.0], "the same from η of 0.2 to 0.6 eV, µΩ·cm": 5.5, "the same for the perfect crystal, which should give zero, µΩ·cm": 0.3, "states at the Fermi level, per eV and atom": 1.2, "the perfect crystal's states there": 1.2}}, "the methods' range, as % of their mean": 4, "the resistivity over the number of defects for each 100 of all the sites, µΩ·cm": {"r²SCAN": 1.6, "PBEsol": 1.7, "LDA": 1.7}, "each element's rough share of the states at the Fermi level within the atoms' spheres, in r²SCAN, %": {"Rh": 100, "B": 0}, "the relaxed cells, in PBEsol": {"density, g/cm³": 12.5, "the perfect crystal's density, g/cm³": 12.7, "swelling over the perfect crystal with as many sites, % by volume (unsure by 0.5 points or more)": 1.9, "a guest's mean number of host atoms within 1.25 times its distance from the second nearest": {"Rh": 6.0}, "the largest principal strain of any cell against the perfect crystal, at equal volumes, % (unsure by up to 2 points)": 0.1, "rms move of the atoms from their sites, Å": 0.06, "shortest and typical distance from an atom of the first element to the nearest of the second, Å": {"B–B": [2.81, 4.6], "B–Rh": [1.97, 2.02], "Rh–Rh": [2.55, 2.62]}}, "the first cell": {"vectors, Å": [[3.799, -9.49, 9.492], [3.797, -7.603, -11.401], [13.295, 5.698, 0.005]], "atoms, Å": [["B", 13.27, 0.01, -3.79], ["B", 17.11, -3.82, -3.82], ["B", 7.6, -11.39, -5.7], ["B", 11.39, -3.81, -9.5], ["B", 5.7, -7.6, 7.6], ["B", 5.7, -9.49, 1.89], ["Rh", 17.08, -3.81, -9.49], ["Rh", 17.08, -5.72, -7.63], ["Rh", 17.07, -7.63, -5.72], ["Rh", 15.19, -11.37, -3.82], ["Rh", 17.08, -9.5, -3.81], ["Rh", 18.98, -7.62, -3.78], ["Rh", 15.19, -13.29, -2.04], ["Rh", 17.09, -11.38, -1.92], ["Rh", 18.98, -9.51, -1.88], ["Rh", 11.4, -5.84, -9.5], ["Rh", 13.42, -3.81, -9.51], ["Rh", 15.19, -1.89, -9.5], ["Rh", 9.52, -9.48, -7.62], ["Rh", 11.4, -7.61, -7.59], ["Rh", 13.31, -5.73, -7.59], ["Rh", 15.18, -3.81, -7.6], ["Rh", 9.64, -11.37, -5.72], ["Rh", 11.41, -9.47, -5.7], ["Rh", 13.3, -7.6, -5.7], ["Rh", 15.18, -5.72, -5.72], ["Rh", 17.09, -3.79, -5.85], ["Rh", 9.52, -13.18, -3.79], ["Rh", 11.42, -11.38, -3.8], ["Rh", 13.29, -9.49, -3.81], ["Rh", 15.16, -7.61, -3.8], ["Rh", 17.07, -5.85, -3.79], ["Rh", 9.5, -15.19, -1.78], ["Rh", 11.41, -13.27, -1.9], ["Rh", 13.28, -11.37, -1.92], ["Rh", 15.19, -9.49, -1.92], ["Rh", 17.08, -7.62, -1.88], ["Rh", 15.19, -11.27, 0.0], ["Rh", 17.1, -9.5, 0.0], ["Rh", 18.99, -7.61, -0.01], ["Rh", 5.69, -7.61, -9.5], ["Rh", 7.61, -5.72, -9.49], ["Rh", 9.37, -3.8, -9.49], ["Rh", 5.7, -9.48, -7.63], ["Rh", 7.6, -7.59, -7.62], ["Rh", 9.48, -5.72, -7.58], ["Rh", 11.39, -3.81, -7.47], ["Rh", 13.3, -1.9, -7.59], ["Rh", 15.21, 0.0, -7.6], ["Rh", 5.57, -11.42, -5.72], ["Rh", 7.62, -9.36, -5.72], ["Rh", 9.52, -7.59, -5.69], ["Rh", 11.4, -5.72, -5.69], ["Rh", 13.3, -3.81, -5.71], ["Rh", 15.2, -1.9, -5.72], ["Rh", 7.6, -11.4, -3.66], ["Rh", 9.52, -9.47, -3.79], ["Rh", 11.4, -7.59, -3.79], ["Rh", 13.28, -5.72, -3.8], ["Rh", 15.08, -3.82, -3.79], ["Rh", 7.58, -13.31, -1.88], ["Rh", 9.52, -11.38, -1.88], ["Rh", 11.4, -9.48, -1.9], ["Rh", 13.28, -7.6, -1.9], ["Rh", 15.16, -5.73, -1.88], ["Rh", 17.07, -3.8, -1.79], ["Rh", 7.59, -15.19, 0.0], ["Rh", 9.51, -13.28, 0.01], ["Rh", 11.39, -11.37, 0.01], ["Rh", 13.27, -9.48, 0.0], ["Rh", 15.18, -7.61, 0.0], ["Rh", 17.07, -5.73, -0.01], ["Rh", 13.27, -11.38, 1.91], ["Rh", 15.17, -9.49, 1.91], ["Rh", 17.07, -7.59, 1.89], ["Rh", 3.8, -7.58, -7.61], ["Rh", 5.7, -5.69, -7.6], ["Rh", 7.59, -3.8, -7.58], ["Rh", 5.71, -7.57, -5.72], ["Rh", 7.6, -5.7, -5.7], ["Rh", 9.47, -3.81, -5.69], ["Rh", 11.36, -1.9, -5.7], ["Rh", 13.28, 0.0, -5.82], ["Rh", 5.83, -9.47, -3.78], ["Rh", 7.62, -7.56, -3.79], ["Rh", 9.5, -5.7, -3.79], ["Rh", 11.37, -3.81, -3.8], ["Rh", 13.27, -2.01, -3.79], ["Rh", 15.31, 0.02, -3.79], ["Rh", 5.69, -11.43, -1.88], ["Rh", 7.64, -9.47, -1.88], ["Rh", 9.51, -7.58, -1.9], ["Rh", 11.39, -5.7, -1.9], ["Rh", 13.28, -3.81, -1.87], ["Rh", 15.19, -1.9, -1.86], ["Rh", 7.63, -11.4, -0.01], ["Rh", 9.51, -9.48, -0.01], ["Rh", 11.4, -7.59, 0.0], ["Rh", 13.28, -5.71, 0.0], ["Rh", 15.16, -3.81, 0.0], ["Rh", 7.62, -13.29, 1.89], ["Rh", 9.51, -11.4, 1.9], ["Rh", 11.39, -9.49, 1.9], ["Rh", 13.28, -7.59, 1.9], ["Rh", 15.17, -5.71, 1.9], ["Rh", 16.96, -3.8, 1.89], ["Rh", 13.28, -9.49, 3.79], ["Rh", 15.16, -7.58, 3.79], ["Rh", 17.07, -5.71, 3.79], ["Rh", 3.81, -5.69, -5.72], ["Rh", 5.71, -3.8, -5.7], ["Rh", 7.59, -1.9, -5.69], ["Rh", 3.82, -7.49, -3.8], ["Rh", 5.72, -5.68, -3.8], ["Rh", 7.6, -3.8, -3.8], ["Rh", 9.48, -1.92, -3.79], ["Rh", 11.25, 0.0, -3.79], ["Rh", 13.29, 2.03, -3.79], ["Rh", 5.73, -7.55, -1.89], ["Rh", 7.61, -5.68, -1.9], ["Rh", 9.5, -3.8, -1.9], ["Rh", 11.37, -1.92, -1.88], ["Rh", 13.29, 0.01, -1.76], ["Rh", 5.72, -9.49, -0.13], ["Rh", 7.63, -7.56, -0.01], ["Rh", 9.5, -5.68, 0.0], ["Rh", 11.39, -3.81, 0.0], ["Rh", 13.28, -1.92, 0.01], ["Rh", 15.2, 0.01, 0.01], ["Rh", 5.7, -11.52, 1.88], ["Rh", 7.73, -9.49, 1.9], ["Rh", 9.51, -7.57, 1.89], ["Rh", 11.4, -5.69, 1.9], ["Rh", 13.29, -3.8, 1.9], ["Rh", 15.18, -1.89, 1.9], ["Rh", 7.63, -11.41, 3.8], ["Rh", 9.52, -9.49, 3.81], ["Rh", 11.4, -7.59, 3.8], ["Rh", 13.28, -5.69, 3.8], ["Rh", 15.17, -3.8, 3.8], ["Rh", 13.28, -7.57, 5.69], ["Rh", 15.16, -5.69, 5.7], ["Rh", 17.06, -3.82, 5.69], ["Rh", 5.71, -13.28, 3.79], ["Rh", 3.82, -3.79, -3.79], ["Rh", 5.72, -1.91, -3.8], ["Rh", 7.61, -0.01, -3.8], ["Rh", 3.81, -5.68, -1.88], ["Rh", 5.71, -3.79, -1.9], ["Rh", 7.6, -1.91, -1.9], ["Rh", 9.48, -0.01, -1.89], ["Rh", 11.37, 1.91, -1.88], ["Rh", 13.28, 3.8, -1.87], ["Rh", 3.79, -7.56, -0.01], ["Rh", 5.71, -5.67, -0.02], ["Rh", 7.61, -3.79, -0.01], ["Rh", 9.49, -1.91, 0.0], ["Rh", 11.38, -0.01, 0.01], ["Rh", 13.29, 1.91, 0.01], ["Rh", 5.71, -7.46, 1.89], ["Rh", 7.63, -5.67, 1.89], ["Rh", 9.5, -3.79, 1.9], ["Rh", 11.39, -1.91, 1.9], ["Rh", 13.28, -0.01, 1.89], ["Rh", 5.71, -9.52, 3.91], ["Rh", 7.65, -7.57, 3.8], ["Rh", 9.51, -5.68, 3.79], ["Rh", 11.39, -3.79, 3.8], ["Rh", 13.28, -1.91, 3.79], ["Rh", 15.16, -0.02, 3.77], ["Rh", 5.72, -11.41, 5.69], ["Rh", 7.64, -9.51, 5.68], ["Rh", 9.52, -7.59, 5.68], ["Rh", 11.39, -5.69, 5.69], ["Rh", 13.27, -3.79, 5.69], ["Rh", 15.16, -1.92, 5.68], ["Rh", 11.39, -7.61, 7.58], ["Rh", 13.29, -5.69, 7.59], ["Rh", 15.17, -3.81, 7.6], ["Rh", 1.92, -3.78, -1.87], ["Rh", 3.83, -1.91, -1.89], ["Rh", 5.71, -0.02, -1.91], ["Rh", 3.8, -3.79, 0.0], ["Rh", 5.71, -1.9, -0.01], ["Rh", 7.6, -0.01, -0.02], ["Rh", 9.5, 1.88, -0.02], ["Rh", 11.39, 3.8, -0.01], ["Rh", 3.78, -5.7, 1.89], ["Rh", 5.72, -3.78, 1.88], ["Rh", 7.61, -1.89, 1.89], ["Rh", 9.51, -0.01, 1.9], ["Rh", 11.39, 1.88, 1.9], ["Rh", 3.77, -7.59, 3.78], ["Rh", 5.72, -5.68, 3.78], ["Rh", 7.62, -3.78, 3.77], ["Rh", 9.5, -1.9, 3.79], ["Rh", 11.39, -0.01, 3.79], ["Rh", 5.72, -7.58, 5.57], ["Rh", 7.63, -5.68, 5.67], ["Rh", 9.5, -3.78, 5.69], ["Rh", 11.39, -1.9, 5.69], ["Rh", 5.7, -9.62, 7.6], ["Rh", 7.73, -7.59, 7.58], ["Rh", 9.49, -5.67, 7.58], ["Rh", 1.9, -1.9, 0.02], ["Rh", 3.82, -0.02, 0.01], ["Rh", 5.69, 1.88, 0.0], ["Rh", 1.88, -3.8, 1.89], ["Rh", 3.8, -1.89, 1.89], ["Rh", 5.69, -0.01, 1.9], ["Rh", 3.8, -3.79, 3.67], ["Rh", 3.77, -5.82, 5.68], ["Rh", 3.66, -7.62, 7.61], ["Rh", 17.08, -1.92, -11.37]]}, "run_times": ["relaxations with the learned potential PET-MAD, and not DFT, 5 runs (59 to 214 atoms): 29 to 59 s each on 4 vCPUs (AMD EPYC).", "PBEsol relaxation, in VASP, 4 runs (208 to 214 atoms): 2,397 to 7,488 s each on 32 vCPUs (AMD EPYC, Intel Xeon).", "r²SCAN single point with optical matrix elements, in VASP, 6 runs (208 to 214 atoms): 2,450 to 6,608 s each on 32 vCPUs (AMD EPYC, Intel Xeon).", "PBEsol single point with optical matrix elements, in VASP, 6 runs (208 to 214 atoms): 1,592 to 5,712 s each on 32 vCPUs (AMD EPYC, Intel Xeon).", "LDA single point with optical matrix elements, in VASP, 6 runs (208 to 214 atoms): 1,404 to 4,521 s each on 32 vCPUs (AMD EPYC, Intel Xeon)."]}